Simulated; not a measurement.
{"formula": "Rb2NiTiS4", "space_group": "P-1", "property": "magnetic ground state among collinear orders", "method": {"name": "r²SCAN+rVV10", "program": "dft", "known_error": "On insulators without a U in our tests, it told rightly whether a magnet has a net moment or is an antiferromagnet in 124 of 135, missed measured ordered moments by 0.4 μB on average, and gave an order to 9 of 22 that really have none. Its competing phases and elements may have used any of our builds. Put on one zero, their energies agreed within 0.13 meV per atom in nine of ten, but about one magnetic run in fifty ended in another state."}, "notes": ["The moments are spins alone, and a site's is that within a sphere whose radius is about 0.4 of its atom's shortest bond.", "A label such as Ni1 counts that element's sites, in the structure's order.", "Without a U, the gap in r²SCAN+rVV10 of a compound with moments on an open d shell can be several times too narrow."], "caution": "Some of these results are doubtful; see the notes after them.", "structure": {"cell": {"a": 7.141, "b": 10.687, "c": 12.121, "alpha": 100.51, "beta": 95.13, "gamma": 104.97}, "sites": [["Rb", "2i", 0.0217, 0.2707, 0.1049], ["Rb", "2i", 0.1457, 0.8983, 0.6041], ["Rb", "2i", 0.3449, 0.5963, 0.394], ["Rb", "2i", 0.4687, 0.2175, 0.8954], ["Ni", "2i", 0.1934, 0.4405, 0.7657], ["Ni", "2i", 0.3197, 0.0654, 0.2655], ["Ti", "2i", 0.0656, 0.8115, 0.2496], ["Ti", "2i", 0.4399, 0.6864, 0.7496], ["S", "2i", 0.0297, 0.9643, 0.1499], ["S", "2i", 0.0615, 0.616, 0.1398], ["S", "2i", 0.1423, 0.5785, 0.6504], ["S", "2i", 0.1842, 0.2438, 0.6515], ["S", "2i", 0.324, 0.2673, 0.3609], ["S", "2i", 0.3576, 0.9101, 0.3601], ["S", "2i", 0.4481, 0.8878, 0.8494], ["S", "2i", 0.4943, 0.5467, 0.8597]], "relaxed_in": "r²SCAN+rVV10", "starting_structure": "a calculated one from the Alexandria database"}, "values": {"magnetic_order": "ferrimagnetic", "kind_of_order_is_decided_in_this_method": true, "net_moment_μB_per_formula_unit": 0.0, "site_moments_μB": {"Ni1": 1.3, "Ni2": -1.3, "S8": 0.09, "S1": -0.08, "S7": -0.08, "S2": 0.09, "S3": 0.07, "S6": -0.09, "S4": 0.08, "S5": -0.09}, "list_of_orders_from_another_structure_or_filling": [{"order": "the ground state's order (spins opposed in all of the Ni–Ni pairs at 5.62 Å, 1/4 at 6.89 Å and half at 7.12 Å)", "energy_meV_per_magnetic_atom": -17.5}, {"order": "spins opposed in all of the Ni–Ni pairs at 5.62 Å, 3/4 at 6.89 Å and half at 7.12 Å", "energy_meV_per_magnetic_atom": -17.3}, {"order": "spins opposed in none of the Ni–Ni pairs at 5.62 Å, half at 6.89 Å and all at 7.12 Å", "energy_meV_per_magnetic_atom": -0.6}, {"order": "parallel spins", "energy_meV_per_magnetic_atom": 0}]}, "ground_state": {"method": "r²SCAN+rVV10", "program": "dft", "energy_above_hull_meV_per_atom": 31}, "notes_on_the_results": {"notes": ["By their coarse meshes of k-points, the list's energies can be several meV off.", "The runs in the list of orders had another structure, spin state or filling of the orbitals than the ground state, so their energies don't measure the coupling of its spins.", "The crystal's relaxation began in space group Fddd with 16 atoms in the primitive cell, and didn't keep that symmetry.", "Its opposed Ni moments are equal, as in an antiferromagnet, and it counts as ferrimagnetic only because no symmetry relates their sites. Spins are opposed in all of the Ni1–Ni2 pairs at 5.62 Å and in none of the Ni2–Ni2 pairs at 6.56 Å.", "This is the lowest state found from seven collinear starts. The list's distances and energies, per Ni, are from rougher runs with fewer k-points, on the structure to which parallel spins first relaxed. With the two compared states relaxed and with the full k-points, this state lies 2.3 meV per Ni below parallel spins. The list leaves out further states, from +0.4 up.", "Parallel spins gain 42 meV per Ni by a distortion that changes the crystal's symmetry, to which an opposed order led, and the comparison allows for that."]}}